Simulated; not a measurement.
{"subject": "A step of wet etching: the Cd–Se bond of Cd(OH)(H₂O)₂–SeH, attacked in water by water, with 3 further water molecules", "context": "The cluster is a free molecule that stands for one site of CdSe, with no lattice to hold it. A metal starts with at most four neighbours here, fewer than it has in many solids, and so may react far more easily than its film. Its levels include its uptake of water, which is taken to be fast, so they aren't like for like with a nonmetal's. It can take up only the case's own few waters, which it shares with any second metal, so it may still have too few. The etchant is met in rinses and every aqueous bath. Clusters and etchants are crossed systematically, so this needn't be a workable etch, and one step's rate isn't a film's etch rate.", "cluster_smiles": "[OH][Cd:1](<-[OH2])(<-[OH2])[SeH:2]", "etchant_smiles": "[OH2:3]", "numbered_atoms": "1 is the centre, 2 leaves it, and 3 or an atom like it attacks. Protons on N, O, S and halogens are free to move, so the names are of the starting forms.", "total_charge": 0, "method": {"search": "A learned potential (OrbMol-v2), with a correction for the solvent that we fitted to DFT, searched at random for the complexes, intermediates and saddles, with protons passing directly or by way of the other molecules. It kept only paths on which the named etchant breaks the named bond, though a water may bind the centre too, and which leave the cluster's other bonds whole. So an attack by another of the molecules, on another bond or on a capping group may be faster. Most of that search ran on a quicker network that we taught to copy the potential, which then refined the lowest. A second search tried more of the waters on each metal, and other ways of sharing them and their protons, at the minima and saddles of the likelier paths, and a third did so again at those that then seemed to decide the barrier. DFT converged those that seemed clearly lower, and ωB97M-V chose among them. B3LYP-D4 binds each of a metal's ligands about 10 kJ/mol more weakly than ωB97M-V. That, and its liking for H₃O⁺, were then allowed for in choosing those forms, the paths and the side wells. All structures are closed shells, so no path by way of radicals, or of the solid's own electrons and holes, was searched.", "structures_and_vibrations": "B3LYP-D4 in PySCF, in a C-PCM continuum of water with SMD's radii (but at least 2 Å for metals), then converged the lowest candidates, followed each saddle downhill to both its ends by relaxations in short steps, and gave the vibrations, by differences of its forces. Its basis is def2-SVP on H to F, and def2-TZVP on heavier atoms without the main groups' f functions, with diffuse functions on N, chalcogens and halogens. Every structure, vibration and energy here is from DFT or beyond. ", "energies": "Final energies are single points by PySCF, in the def2-TZVPD basis with density fitting, in SMD's continuum of water at 25 °C, with SMD18's radii for Br and I and at least 2 Å for each metal. Elements past Kr have def2's scalar-relativistic core potentials, and there is no other relativity, no spin–orbit coupling and no counterpoise correction. The second continuum is C-PCM, with 1.2 times the van der Waals radii (1.32 Å for H, and at least 2.4 Å for metals) and no surface tensions. The values in a vacuum are on the same structures. There most ions with two or more negative charges don't bind their last electrons, which only the basis holds in. CCSD(T) is a composite estimate of its basis limit in a vacuum, with ωB97M-V's solvation energy added: Hartree–Fock in quadruple zeta, MP2's correlation extrapolated from triple and quadruple zeta (both by PySCF), and Psi4's DLPNO-CCSD(T) less its local MP2 in triple zeta, with its normal cut-offs, but for a tight one on pairs and looser ones on triples. The bases are jun-cc-pV(n+d)Z for H, B to F and Al to Cl, cc-pwCVnZ for the d block, and aug-cc-pwCVnZ less its highest diffuse shell for the heavier p block, with core potentials from Cu on. The d block's outer cores and the heavier p block's d shells are correlated, and other cores are frozen. On 14 small reactions of ours, the local approximation was 0.014 eV (0.6% of their mean size) from canonical CCSD(T) on average, and at most 0.04 eV (3%), and bound every complex a little too weakly.", "charges_and_bond_orders": "Charges, Wiberg's bond orders (both in intrinsic atomic orbitals) and frontier levels are ωB97M-V's in SMD. Atoms are numbered by their lines in that point's own structure, and angles are in degrees.", "free_energies": "A free energy adds to each method's energy the zero-point and thermal terms of a rigid rotor and harmonic oscillator, with Grimme's free-rotor entropy for soft modes, at 1 mol/L. Each state is the lowest arrangement that was found for it, with no symmetry number or entropy of conformers, so values are for one bond. Changes of conformer and of hydrogen bonds, the moves of protons away from an intermediate's centre or within the reactants' and products' complexes, and a metal's uptake of water are all taken to be fast.", "barriers_and_rates": "The barrier is the largest rise in free energy along the path, from the separate reactants, their complex, or any intermediate that is reached before that rise's top. B3LYP-D4, with estimated thermal terms, judges which minima off the path are so reached. But where such a minimum seemed deep enough to raise the barrier, and its way in lay within about 30 kJ/mol of that top, ωB97M-V at 25 °C settles it for all methods. Every method's barrier is along the path that is lowest by ωB97M-V, which needn't be its own lowest. Rates are Eyring's, with no tunnelling or recrossing. The continuum is that of pure water at 25 °C at every temperature, which is a rough stand-in for a hot or concentrated bath, and its own entropy is counted in the energy. Bringing molecules together costs a gas's entropy here, so a barrier from the separate reactants probably grows too fast with temperature, by roughly 15 kJ/mol in 100 K, and these rates give no reliable activation energy."}, "known_errors": "These calculations missed their check against measurements, in every method. On 31 measured rates of molecules in water, ωB97M-V's barriers are 13 kJ/mol (17%) off on average, which is over a hundredfold in rate. It orders 49 of 53 clearly different pairs of molecules' rates rightly, but its differences are about as far off as the measured ones are large. Against 19 etch rates of Si, Ge and their compounds, each taken as one site's barrier, it's 27 kJ/mol (30%) off, and orders only 16 of 21 clear pairs rightly, so it doesn't predict selectivities. Its 22 activation energies are 30 kJ/mol (51%) too low on average. No molecule tested an oxidation, fluoride's attack on Si, or any bond of Si or Ge but Si–O, and nothing tested HfO₂, ZrO₂, a low-k film or any III–V compound but AlN. For metals, ωB97M-V's barriers are 15 kJ/mol (29%) too low on average for eight exchanges on dissolved Al and Ga. Against nine etch rates of metals' oxides they are 44 (54%) too low, and order only 8 of 14 clear pairs rightly. In our own tests, three new searches in place of the one, with an earlier and less thorough way of following them up, moved 102 barriers by 4 kJ/mol (6%) on average, 13 of them by over 10, and by at most 26. Converging and vibrating the structures again in a triple-zeta basis on every atom moved 21 smaller cases' barriers by 1.2 kJ/mol (1.4%) on average, and by at most 4. The forces leave out the grid's response. Adding it, on a finer grid, moved 34 structures' free energies by 0.3 kJ/mol on average (0.4% of a typical barrier), and by at most 3.", "separate_reactants": {"about": "The zero of every level is the cluster alone at 1 mol/L, and the etchant together with its waters at 13.8 mol/L, which is pure water's 55.3 shared among such clusters, each in the continuum. Its metal has taken up no more water there, so the other levels include any that it then binds.", "cluster": {"centre": "Cd2", "centre's_charge": 1.43, "centre's_neighbours": [{"atoms": "Cd2–Se5", "group": "SeH, which leaves", "length_ang": 2.551, "bond_order": 0.45, "charge": -0.75}, {"atoms": "Cd2–O1", "group": "OH", "length_ang": 2.111, "bond_order": 0.25, "charge": -1.2, "hydrogen_bonds_accepted": 0, "angle_from_the_leaving_atom": 150}, {"atoms": "Cd2–O3", "group": "OH₂", "length_ang": 2.425, "bond_order": 0.06, "charge": -0.81, "hydrogen_bonds_accepted": 0, "angle_from_the_leaving_atom": 106}, {"atoms": "Cd2–O4", "group": "OH₂", "length_ang": 2.416, "bond_order": 0.06, "charge": -0.81, "hydrogen_bonds_accepted": 0, "angle_from_the_leaving_atom": 107}], "highest_filled_eV": -8.669, "lowest_empty_eV": 0.51, "imaginary_modes_counted_as_real_per_cm": ["85i", "64i"]}, "etchant_with_its_waters": {"molecules": "4 H₂O", "highest_filled_eV": -11.552}}, "mechanism": "hydrolysis, in which the metal's uptake of water isn't counted as a step of its own", "lowest_path_found": [{"point": "the reactants' complex", "molecules": "CdSeH₆O₃ + 4 H₂O", "free_energy_at_25_C_kJ_per_mol": {"ωB97M-V": -5.3, "PBE0-D3(BJ)": -13.0, "r²SCAN-D4": -16.5, "LC-ωPBE-D3(BJ)": -2.3, "ωB97M-V in C-PCM": -21.0}, "energy_without_thermal_terms_by_ωB97M-V_kJ_per_mol": -77.2, "centre": "Cd2", "centre's_charge": 1.44, "centre's_neighbours": [{"atoms": "Cd2–Se5", "group": "SeH, which leaves", "length_ang": 2.557, "bond_order": 0.45, "charge": -0.75}, {"atoms": "Cd2–O1", "group": "OH₂", "length_ang": 2.37, "bond_order": 0.09, "charge": -0.85, "hydrogen_bonds_accepted": 0, "angle_from_the_leaving_atom": 115}, {"atoms": "Cd2–O3", "group": "OH₂", "length_ang": 2.371, "bond_order": 0.08, "charge": -0.85, "hydrogen_bonds_accepted": 0, "angle_from_the_leaving_atom": 113}, {"atoms": "Cd2–O4", "group": "OH", "length_ang": 2.172, "bond_order": 0.19, "charge": -1.02, "hydrogen_bonds_accepted": 2, "angle_from_the_leaving_atom": 139}]}, {"point": "saddle 1", "what": "Between the two ends of its descents, Cd2–Se5 breaks.", "unstable_mode_per_cm": "47i", "that_mode_mostly_changes": ["Cd2–Se5"], "free_energy_at_25_C_kJ_per_mol": {"ωB97M-V": 49.8, "PBE0-D3(BJ)": 50.7, "r²SCAN-D4": 40.0, "LC-ωPBE-D3(BJ)": 52.2, "ωB97M-V in C-PCM": 43.9}, "energy_without_thermal_terms_by_ωB97M-V_kJ_per_mol": -12.2, "centre": "Cd2", "centre's_charge": 1.56, "centre's_neighbours": [{"atoms": "Cd2–Se5", "group": "SeH, which leaves", "length_ang": 3.54, "bond_order": 0.04, "charge": -0.85}, {"atoms": "Cd2–O1", "group": "OH₂", "length_ang": 2.351, "bond_order": 0.11, "charge": -0.83, "hydrogen_bonds_accepted": 0, "angle_from_the_leaving_atom": 82}, {"atoms": "Cd2–O6", "group": "OH₂", "length_ang": 2.328, "bond_order": 0.1, "charge": -0.84, "hydrogen_bonds_accepted": 0, "angle_from_the_leaving_atom": 156}, {"atoms": "Cd2–O7", "group": "OH₂", "length_ang": 2.338, "bond_order": 0.11, "charge": -0.81, "hydrogen_bonds_accepted": 0, "angle_from_the_leaving_atom": 65}, {"atoms": "Cd2–O8", "group": "OH₂", "length_ang": 2.368, "bond_order": 0.1, "charge": -0.81, "hydrogen_bonds_accepted": 0, "angle_from_the_leaving_atom": 65}, {"atoms": "Cd2–O9", "group": "OH", "length_ang": 2.188, "bond_order": 0.21, "charge": -1.0, "hydrogen_bonds_accepted": 2, "angle_from_the_leaving_atom": 109}]}, {"point": "the products' complex", "molecules": "CdH₁₁O₆⁺ + SeH⁻ + H₂O", "free_energy_at_25_C_kJ_per_mol": {"ωB97M-V": 40.1, "PBE0-D3(BJ)": 49.0, "r²SCAN-D4": 33.8, "LC-ωPBE-D3(BJ)": 46.1, "ωB97M-V in C-PCM": 37.8}, "energy_without_thermal_terms_by_ωB97M-V_kJ_per_mol": -13.8, "centre": "Cd2", "centre's_charge": 1.56, "centre's_neighbours": [{"atoms": "Cd2–Se5", "group": "SeH, which leaves", "length_ang": 4.409, "bond_order": 0, "charge": -0.83}, {"atoms": "Cd2–O1", "group": "OH₂", "length_ang": 2.44, "bond_order": 0.08, "charge": -0.82, "hydrogen_bonds_accepted": 0}, {"atoms": "Cd2–O3", "group": "OH₂", "length_ang": 2.395, "bond_order": 0.09, "charge": -0.8, "hydrogen_bonds_accepted": 0}, {"atoms": "Cd2–O4", "group": "OH₂", "length_ang": 2.366, "bond_order": 0.1, "charge": -0.82, "hydrogen_bonds_accepted": 0}, {"atoms": "Cd2–O6", "group": "OH₂", "length_ang": 2.34, "bond_order": 0.11, "charge": -0.81, "hydrogen_bonds_accepted": 0}, {"atoms": "Cd2–O7", "group": "OH", "length_ang": 2.184, "bond_order": 0.22, "charge": -1.1, "hydrogen_bonds_accepted": 1}, {"atoms": "Cd2–O8", "group": "OH₂", "length_ang": 2.431, "bond_order": 0.08, "charge": -0.82, "hydrogen_bonds_accepted": 0}]}], "barrier": {"at_25_C_kJ_per_mol": {"ωB97M-V": 55.1, "PBE0-D3(BJ)": 63.6, "r²SCAN-D4": 56.5, "LC-ωPBE-D3(BJ)": 54.5, "ωB97M-V in C-PCM": 64.9}, "range_over_the_methods_kJ_per_mol": 10.4, "that_range_as_percent_of_ωB97M-V's_barrier": 19, "by_ωB97M-V_it_runs": "from the reactants' complex to saddle 1", "its_parts_by_ωB97M-V_kJ_per_mol": {"energy_in_a_vacuum": 113.9, "the_continuum": -49.0, "zero_point_energy": -7.8, "thermal_enthalpy": 1.5, "minus_T_times_entropy": -3.4}, "the_same_rise_by_the_structures'_B3LYP-D4_kJ_per_mol": 68.2}, "rates": [{"celsius": 25, "barrier_by_ωB97M-V_kJ_per_mol": 55.1, "log10_of_the_rate_per_second_in_pure_water": {"ωB97M-V": 3.1, "PBE0-D3(BJ)": 1.6, "r²SCAN-D4": 2.9, "LC-ωPBE-D3(BJ)": 3.2, "ωB97M-V in C-PCM": 1.4}}, {"celsius": 80, "barrier_by_ωB97M-V_kJ_per_mol": 60.2, "log10_of_the_rate_per_second_in_pure_water": {"ωB97M-V": 4.0, "PBE0-D3(BJ)": 3.5, "r²SCAN-D4": 4.6, "LC-ωPBE-D3(BJ)": 3.6, "ωB97M-V in C-PCM": 3.3}}, {"celsius": 160, "barrier_by_ωB97M-V_kJ_per_mol": 75.2, "log10_of_the_rate_per_second_in_pure_water": {"ωB97M-V": 3.9, "PBE0-D3(BJ)": 3.8, "r²SCAN-D4": 5.1, "LC-ωPBE-D3(BJ)": 3.6, "ωB97M-V in C-PCM": 4.6}}], "net_reaction": {"about": "That bond's reaction with the neutral reagent, between separate molecules in the continuum with no explicit water, each at 1 mol/L but for water, which is pure. Against eight measured equilibria, ωB97M-V's net reactions are 28 kJ/mol (109%) too favourable for the four in which HF replaces a borate's OH, and 6 (47%) off on average for the rest.", "smiles": "O + [OH][Cd](<-[OH2])(<-[OH2])[SeH] >> [OH][Cd]([OH])(<-[OH2])<-[OH2] + [SeH2]", "free_energy_at_25_C_kJ_per_mol": {"ωB97M-V": 86.1, "PBE0-D3(BJ)": 94.0, "r²SCAN-D4": 85.1, "LC-ωPBE-D3(BJ)": 86.3, "CCSD(T)": 86.3, "ωB97M-V in C-PCM": 93.1}, "energy_without_thermal_terms_by_ωB97M-V_kJ_per_mol": 111.5}, "starts_in_the_search": 10639, "series": ["Cd(OH)(H₂O)₂ bound to a chalcogen, in which what changes is the group that leaves", "Cd(OH)(H₂O)₂–SeH with each etchant"], "structures_ang": {"the separate cluster": ["O -1.978 -0.094 1.441", "Cd -0.299 -0.751 0.345", "O 1.043 1.238 0.693", "O -1.027 0.287 -1.712", "Se 1.343 -2.600 -0.281", "H -2.199 -0.763 2.105", "H 0.652 1.797 1.385", "H 1.923 1.005 1.032", "H -1.322 1.201 -1.564", "H -0.291 0.363 -2.340", "H 2.155 -1.682 -1.102"], "the reactants' complex": ["O -0.572 -2.002 0.490", "Cd 1.447 -0.891 1.041", "O 1.726 -0.282 -1.234", "O 0.465 0.965 1.596", "Se 3.297 -2.424 1.917", "O 0.623 2.178 -0.711", "O -1.832 1.031 -1.404", "O -0.662 -1.295 -2.168", "O -2.013 0.206 1.262", "H -1.250 -1.368 0.826", "H 1.470 0.671 -1.215", "H -0.995 -1.685 -2.990", "H -1.016 1.565 -1.277", "H 0.816 1.327 2.422", "H 3.568 -1.568 3.086", "H 0.981 3.078 -0.705", "H 0.600 1.862 0.249", "H -1.115 0.582 1.528", "H -2.071 0.771 -0.486", "H -0.651 -1.932 -0.490", "H -1.175 -0.456 -2.015", "H 0.983 -0.716 -1.714", "H -2.624 0.383 1.991"], "saddle 1": ["O -1.015 -0.401 1.845", "Cd 0.429 -0.426 -0.010", "O -2.120 1.928 1.084", "O -1.663 -0.015 -2.896", "Se 2.763 0.690 2.407", "O -0.605 -1.978 -1.403", "O 1.556 -2.128 1.130", "O 2.600 0.030 -0.837", "O -0.548 1.310 -0.917", "H -0.480 -0.277 2.646", "H -1.520 0.449 1.724", "H -1.557 1.795 0.255", "H -2.625 0.082 -2.838", "H -1.283 0.598 -2.189", "H 1.479 1.412 2.321", "H -1.060 -1.398 -2.075", "H 0.032 -2.516 -1.898", "H 0.949 -2.642 1.688", "H 2.041 -1.531 1.751", "H 2.962 0.361 0.022", "H 2.591 0.802 -1.426", "H 0.114 1.971 -1.170", "H -3.041 1.884 0.786"], "the products' complex": ["O -2.084 -1.053 -0.288", "Cd -0.008 0.185 0.044", "O 0.740 -0.253 -2.189", "O 2.182 0.939 0.527", "Se 3.949 -1.471 -0.975", "O 0.964 -1.907 0.440", "O -1.148 2.028 -0.227", "O -0.725 0.099 2.365", "O -3.074 1.062 1.218", "H -2.349 -1.055 -1.221", "H 1.646 -0.596 -2.060", "H 0.851 0.569 -2.693", "H 2.788 0.324 0.038", "H 2.352 1.817 0.149", "H 3.692 -1.263 -2.414", "H 1.836 -1.903 -0.034", "H 0.450 -2.620 0.027", "H -2.407 1.596 0.663", "H -2.714 -0.444 0.160", "H -0.768 -0.815 2.688", "H -1.660 0.387 2.271", "H -0.655 2.761 0.169", "H -3.859 1.615 1.341"]}, "run_times": ["search by a learned potential (OrbMol-v2) plus a model of solvation, 7 runs (11 to 23 atoms): 85 to 1,085 s each on 16 vCPUs (AMD EPYC, Intel Xeon).", "convergence of saddles, with the descents to their ends, by B3LYP-D4 in C-PCM water, in PySCF, 2 runs (23 atoms): 506 to 821 s each on 8 vCPUs (AMD EPYC, Intel Xeon).", "relaxation of the lowest candidates by B3LYP-D4 in C-PCM water, in PySCF, 3 runs (23 atoms): 353 to 515 s each on 8 vCPUs (AMD EPYC, Intel Xeon).", "vibrations by B3LYP-D4 in C-PCM water, in PySCF, 4 runs (23 atoms): 776 to 832 s each on 16 vCPUs (AMD EPYC, Intel Xeon).", "def2-TZVPD single points in PySCF, in four functionals in SMD water, and in ωB97M-V also in C-PCM and a vacuum, 10 runs (3 to 23 atoms): 17 to 928 s each on 4 vCPUs (AMD EPYC, Intel Xeon).", "relaxation of the lowest candidates by B3LYP-D4 in C-PCM water, in PySCF, 6 runs (3 to 12 atoms): 12 to 311 s each on 4 vCPUs (AMD EPYC).", "vibrations by B3LYP-D4 in C-PCM water, in PySCF, 5 runs (3 to 12 atoms): 7 to 289 s each on 4 vCPUs (AMD EPYC, Intel Xeon).", "search by a learned potential (OrbMol-v2) plus a model of solvation, 2 runs (3 atoms): 10 to 13 s each on 4 vCPUs (AMD EPYC)."]}